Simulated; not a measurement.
{"formula": "CsSCN", "space_group": "Pnma", "property": "relaxed structure and ground state", "method": {"name": "vdW-DF-cx", "program": "VASP 6.6.1", "in_general": "The crystal is relaxed with density functional theory in VASP, a plane-wave PAW code, using vdW-DF-cx, a nonlocal van der Waals functional, with spin. DFT starts from a learned potential's guess (PET-MAD or PET-OMat) where that lies near the starting structure, and from the starting structure too where the guess goes far. A few collinear magnetic orders are tried wherever a moment survives, and the relaxation keeps the starting symmetry unless such an order lowers it. All this is at 0 K, for perfectly ordered crystals, without zero-point energy, spin–orbit coupling or a Hubbard U. VASP gives the energies, forces and stresses, and our own optimiser moves the atoms and the cell, with the stress corrected for the finite cutoff."}, "structure": {"cell": {"a": 7.933, "b": 6.223, "c": 8.339}, "sites": [["Cs", "4c", 0.1777, 0.25, 0.1075], ["C", "4c", 0.1703, 0.25, 0.5601], ["N", "4c", 0.2856, 0.25, 0.4688], ["S", "4c", 0.0156, 0.25, 0.6904]], "relaxed_in": "vdW-DF-cx", "starting_structure": "a calculated one from the Materials Project", "before_relaxation": {"space_group": "Pnma", "cell": {"a": 8.129, "b": 6.44, "c": 8.51}, "sites": [["Cs", "4c", 0.1805, 0.25, 0.1048], ["C", "4c", 0.1735, 0.25, 0.5589], ["N", "4c", 0.285, 0.25, 0.4678], ["S", "4c", 0.0241, 0.25, 0.6874]]}}, "values": {"volume_Å3_per_atom": 25.73, "density_g_per_cm3": 3.08, "formation_energy_eV_per_atom": -0.51, "band_gap_eV": 4.29, "least_direct_gap_eV": 4.29, "magnetic_order": "none"}, "notes_on_the_results": {"notes": ["Relaxed CsSCN: space group Pnma, 16 atoms in the primitive cell, 25.73 Å³ per atom, 3.08 g/cm³", "Neighbours: Cs has 4 N (1 at 3.13, 1 at 3.17 and 2 at 3.33 Å), 2 C at 3.36 Å and 4 S (1 at 3.65, 1 at 3.71 and 2 at 3.86 Å) [1 more C at 3.77 Å]. C has 1 N at 1.19 Å, 1 S at 1.64 Å (N–C–S 178°) and 2 Cs at 3.36 Å. N has 1 C at 1.19 Å and 4 Cs (1 at 3.13, 1 at 3.17 and 2 at 3.33 Å). S has 1 C at 1.64 Å and 4 Cs (1 at 3.65, 1 at 3.71 and 2 at 3.86 Å).", "Formation energy: −0.510 eV per atom, from bcc Cs (space group Im-3m), graphite (space group P6_3/mmc), N₂ molecules and orthorhombic S₈ (space group Fddd).", "Magnetism: no moments survive from a start with parallel spins.", "Band gap (vdW-DF-cx): 4.29 eV, direct, at a point near k = (0, 0.2, 0.5). The valence bands are as high at the zone-boundary point k = (0, 0, 0.5), to within 0.01 eV. Here k is in the reciprocal axes of the conventional cell."]}, "run_times": {"this_calculation": ["VASP, vdW-DF-cx single point, 2 runs (16 atoms): 55 s (3×3×3 k-mesh, spin-polarised, light settings) and 76 s (48 k-points) on 32 vCPUs.", "The learned potential PET-OMat, finite-difference Hessian to precondition DFT's relaxation (16 atoms): 10 s on 4 vCPUs (Intel Xeon).", "VASP, vdW-DF-cx relaxation (16 atoms, 3×3×3 k-mesh, 5 steps): 2.9 min on 32 vCPUs (Intel Xeon).", "VASP, vdW-DF-cx single point with band energies (16 atoms, 24 k-points, bands at 54 k-points): 2.1 min on 32 vCPUs (Intel Xeon).", "Together these used 3.8 vCPU-hours."]}}